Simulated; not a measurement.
{"series": "Ions by the loss of dmap from Ni(dmap)X, in the gas", "what_changes": "the ligand X", "about": "These values are gathered from the members' own records, and the series may have further members that aren't given here. A pair of members is compared in the methods that have both. The methods disagree on it if two put it in opposite orders, each by more than any stated margin, and it's otherwise too close to tell if one is within that margin. Signs are counted likewise. A percentage is null where the mean size is within the margin. Agreement between methods doesn't show that they're right.", "quantities": [{"quantity": "the threshold at 0 K of dissociative attachment, with the electron on what is lost, in eV", "methods_and_checks": ["A threshold is the least energy that an electron has to bring for the parts at rest, with no barrier or resonance calculated, and a negative one means that the step gives out energy. Single points in PySCF, in a triple-zeta basis with diffuse functions (quadruple zeta for CCSD(T)), on ωB97X-D3(BJ) structures, with a shared spin–orbit shift and, unless the value is vertical, zero-point energy. A member may never have been made. Each ion has the lowest form that any start reached. Other isomers weren't searched for, and may lie lower. Thresholds of attachment aren't checked against measurements."], "members": [{"member": "e⁻ + NiH(dmap) → NiH + dmap⁻ (X = H)", "note": "In the reference determinant of B2GP-PLYP-D3(BJ), NiH is a mixture of spins (⟨S²⟩ is 1.41, against 0.75 for a pure doublet), which makes B2GP-PLYP-D3(BJ) less sure.", "ωB97M-V": 1.81, "PBE0-D3(BJ)": 1.92, "r²SCAN-D4": 2.19, "B2GP-PLYP-D3(BJ)": 2.34}, {"member": "e⁻ + NiF(dmap) → NiF + dmap⁻ (X = F)", "note": "In r²SCAN-D4, NiF slid away from the electronic state that it started in.", "ωB97M-V": 2.75, "PBE0-D3(BJ)": 2.92, "r²SCAN-D4": 3.11, "B2GP-PLYP-D3(BJ)": 2.5}, {"member": "e⁻ + Ni(OH)(dmap) → Ni(OH) + dmap⁻ (X = OH, hydroxo)", "note": "In the reference determinant of B2GP-PLYP-D3(BJ), Ni(OH) is a mixture of spins (⟨S²⟩ is 1.60, against 0.75 for a pure doublet), which makes B2GP-PLYP-D3(BJ) less sure. In B2GP-PLYP-D3(BJ), Ni(OH) slid away from the electronic state that it started in.", "ωB97M-V": 2.64, "PBE0-D3(BJ)": 2.7, "r²SCAN-D4": 2.9, "B2GP-PLYP-D3(BJ)": 3.16}, {"member": "e⁻ + Ni(dmap)2 → Ni(dmap) + dmap⁻ (X = dmap, 1-dimethylamino-2-propoxo)", "note": "In the reference determinant of B2GP-PLYP-D3(BJ), Ni(dmap) is a mixture of spins (⟨S²⟩ is 1.64, against 0.75 for a pure doublet), which makes B2GP-PLYP-D3(BJ) less sure. In B2GP-PLYP-D3(BJ), Ni(dmap) slid away from the electronic state that it started in.", "ωB97M-V": 2.71, "PBE0-D3(BJ)": 2.62, "r²SCAN-D4": 2.94, "B2GP-PLYP-D3(BJ)": 3.49}], "agreement": {"margin": 0.05, "all methods": {"on_each_member's_sign": {"agree": 4, "disagree": 0}, "on_each_pair's_order": {"agree": 3, "disagree": 3}}, "PBE0-D3(BJ) against ωB97M-V": {"on_each_member's_sign": {"agree": 4, "disagree": 0}, "on_each_pair's_order": {"agree": 4, "disagree": 1, "too_close_to_tell": 1}, "mean_difference": 0.0625, "mean_absolute_difference_as_percent_of_the_mean_size": 4.3, "mean_absolute_difference_in_changes_between_members_as_percent_of_their_mean_size": 28.7}, "r²SCAN-D4 against ωB97M-V": {"on_each_member's_sign": {"agree": 4, "disagree": 0}, "on_each_pair's_order": {"agree": 4, "disagree": 0, "too_close_to_tell": 2}, "mean_difference": 0.307, "mean_absolute_difference_as_percent_of_the_mean_size": 12.4, "mean_absolute_difference_in_changes_between_members_as_percent_of_their_mean_size": 19.0}, "B2GP-PLYP-D3(BJ) against ωB97M-V": {"on_each_member's_sign": {"agree": 4, "disagree": 0}, "on_each_pair's_order": {"agree": 4, "disagree": 1, "too_close_to_tell": 1}, "mean_difference": 0.395, "mean_absolute_difference_as_percent_of_the_mean_size": 21.0, "mean_absolute_difference_in_changes_between_members_as_percent_of_their_mean_size": 107.3}}}, {"quantity": "the threshold at 0 K of dissociative ionisation, in eV", "methods_and_checks": ["A threshold is the least energy that an electron has to bring for the parts at rest, with no barrier or resonance calculated, and a negative one means that the step gives out energy. Single points in PySCF, in a triple-zeta basis with diffuse functions (quadruple zeta for CCSD(T)), on ωB97X-D3(BJ) structures, with a shared spin–orbit shift and, unless the value is vertical, zero-point energy. A member may never have been made. Each ion has the lowest form that any start reached. Other isomers weren't searched for, and may lie lower. The check that follows covers only the members that are marked as within it. On 16 measured thresholds of dissociative ionisation (of halomethanes, three hydrides and three carbonyls), ωB97M-V is off by a mean of 0.25 eV (2.1%), which passes the limit of 3% that was set beforehand, as do its trends."], "members": [{"member": "e⁻ + NiH(dmap) → NiH⁺ + dmap + 2 e⁻ (X = H)", "ωB97M-V": 12.2, "PBE0-D3(BJ)": 12.04, "r²SCAN-D4": 12.29, "B2GP-PLYP-D3(BJ)": 12.37}, {"member": "e⁻ + NiF(dmap) → NiF⁺ + dmap + 2 e⁻ (X = F)", "ωB97M-V": 13.77, "PBE0-D3(BJ)": 13.64, "r²SCAN-D4": 13.83, "B2GP-PLYP-D3(BJ)": 14.0}, {"member": "e⁻ + Ni(OH)(dmap) → Ni(OH)⁺ + dmap + 2 e⁻ (X = OH, hydroxo)", "ωB97M-V": 12.8, "PBE0-D3(BJ)": 12.63, "r²SCAN-D4": 12.77, "B2GP-PLYP-D3(BJ)": 13.11}, {"member": "e⁻ + Ni(dmap)2 → Ni(dmap)⁺ + dmap + 2 e⁻ (X = dmap, 1-dimethylamino-2-propoxo)", "ωB97M-V": 10.93, "PBE0-D3(BJ)": 10.52, "r²SCAN-D4": 10.66, "B2GP-PLYP-D3(BJ)": 11.19}], "agreement": {"margin": 0.05, "all methods": {"on_each_member's_sign": {"agree": 4, "disagree": 0}, "on_each_pair's_order": {"agree": 6, "disagree": 0}}, "PBE0-D3(BJ) against ωB97M-V": {"on_each_member's_sign": {"agree": 4, "disagree": 0}, "on_each_pair's_order": {"agree": 6, "disagree": 0}, "mean_difference": -0.217, "mean_absolute_difference_as_percent_of_the_mean_size": 1.8, "mean_absolute_difference_in_changes_between_members_as_percent_of_their_mean_size": 9.3}, "r²SCAN-D4 against ωB97M-V": {"on_each_member's_sign": {"agree": 4, "disagree": 0}, "on_each_pair's_order": {"agree": 6, "disagree": 0}, "mean_difference": -0.0375, "mean_absolute_difference_as_percent_of_the_mean_size": 0.9, "mean_absolute_difference_in_changes_between_members_as_percent_of_their_mean_size": 12.8}, "B2GP-PLYP-D3(BJ) against ωB97M-V": {"on_each_member's_sign": {"agree": 4, "disagree": 0}, "on_each_pair's_order": {"agree": 6, "disagree": 0}, "mean_difference": 0.242, "mean_absolute_difference_as_percent_of_the_mean_size": 2.0, "mean_absolute_difference_in_changes_between_members_as_percent_of_their_mean_size": 4.9}}}, {"quantity": "the threshold at 0 K of dissociative attachment, with the electron on what remains, in eV", "methods_and_checks": ["A threshold is the least energy that an electron has to bring for the parts at rest, with no barrier or resonance calculated, and a negative one means that the step gives out energy. Single points in PySCF, in a triple-zeta basis with diffuse functions (quadruple zeta for CCSD(T)), on ωB97X-D3(BJ) structures, with a shared spin–orbit shift and, unless the value is vertical, zero-point energy. A member may never have been made. Each ion has the lowest form that any start reached. Other isomers weren't searched for, and may lie lower. Thresholds of attachment aren't checked against measurements."], "members": [{"member": "e⁻ + NiH(dmap) → NiH⁻ + dmap (X = H)", "note": "The methods disagree on the spin of NiH⁻: the singlet is lower in B2GP-PLYP-D3(BJ), by up to 0.58 eV. The relaxed NiH⁻ is taken as the triplet in every method.", "ωB97M-V": 3.27, "PBE0-D3(BJ)": 3.07, "r²SCAN-D4": 3.14, "B2GP-PLYP-D3(BJ)": 3.85}, {"member": "e⁻ + NiF(dmap) → NiF⁻ + dmap (X = F)", "note": "The methods disagree on the spin of NiF⁻: the singlet is lower in B2GP-PLYP-D3(BJ), by up to 0.20 eV. The relaxed NiF⁻ is taken as the triplet in every method. In ωB97M-V, NiF⁻ slid away from the electronic state that it started in.", "ωB97M-V": 3.11, "PBE0-D3(BJ)": 3.02, "r²SCAN-D4": 3.04, "B2GP-PLYP-D3(BJ)": 3.43}, {"member": "e⁻ + Ni(OH)(dmap) → Ni(OH)⁻ + dmap (X = OH, hydroxo)", "note": "The methods disagree on the spin of Ni(OH)⁻: the singlet is lower in B2GP-PLYP-D3(BJ), by up to 0.42 eV. The relaxed Ni(OH)⁻ is taken as the triplet in every method.", "ωB97M-V": 3.46, "PBE0-D3(BJ)": 3.24, "r²SCAN-D4": 3.29, "B2GP-PLYP-D3(BJ)": 3.88}, {"member": "e⁻ + Ni(dmap)2 → Ni(dmap)⁻ + dmap (X = dmap, 1-dimethylamino-2-propoxo)", "note": "The methods disagree on the spin of Ni(dmap)⁻: the singlet is lower in B2GP-PLYP-D3(BJ), by up to 0.66 eV. The relaxed Ni(dmap)⁻ is taken as the triplet in every method. The double hybrid lies 0.61 eV outside the other functionals' range for this value. Either side may be wrong, as where one determinant describes a species badly. Its own record has more doubts.", "ωB97M-V": 4.25, "PBE0-D3(BJ)": 3.86, "r²SCAN-D4": 4.0, "B2GP-PLYP-D3(BJ)": 4.86}], "agreement": {"margin": 0.05, "all methods": {"on_each_member's_sign": {"agree": 4, "disagree": 0}, "on_each_pair's_order": {"agree": 4, "disagree": 0, "too_close_to_tell": 2}}, "PBE0-D3(BJ) against ωB97M-V": {"on_each_member's_sign": {"agree": 4, "disagree": 0}, "on_each_pair's_order": {"agree": 5, "disagree": 0, "too_close_to_tell": 1}, "mean_difference": -0.225, "mean_absolute_difference_as_percent_of_the_mean_size": 6.4, "mean_absolute_difference_in_changes_between_members_as_percent_of_their_mean_size": 25.5}, "r²SCAN-D4 against ωB97M-V": {"on_each_member's_sign": {"agree": 4, "disagree": 0}, "on_each_pair's_order": {"agree": 6, "disagree": 0}, "mean_difference": -0.155, "mean_absolute_difference_as_percent_of_the_mean_size": 4.4, "mean_absolute_difference_in_changes_between_members_as_percent_of_their_mean_size": 16.1}, "B2GP-PLYP-D3(BJ) against ωB97M-V": {"on_each_member's_sign": {"agree": 4, "disagree": 0}, "on_each_pair's_order": {"agree": 5, "disagree": 0, "too_close_to_tell": 1}, "mean_difference": 0.483, "mean_absolute_difference_as_percent_of_the_mean_size": 13.7, "mean_absolute_difference_in_changes_between_members_as_percent_of_their_mean_size": 28.5}}}]}